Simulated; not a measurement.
{"formula": "KNaReH9", "space_group": "Pnma", "property": "large polarons", "method": {"name": "r²SCAN, by Fröhlich's model and Feynman's solution of it, from the band masses, the Born charges and the vibrations at Γ", "program": "dft", "known_error": "In our tests on six simple semiconductors and halides, the electrons' coupling lay within 20% of the value that follows from measurements in five (listed by Devreese, arXiv:cond-mat/0004497) and was half of it in CuCl (whose measured phonon we took from memory), and holes, edges of d or f bands and compounds of Pb, Bi or Po weren't tested."}, "notes": ["Spin–orbit coupling is left out. Where an edge is made of the levels of Re, other than s levels, it can change that carrier's mass severalfold, and the other values change with the mass.", "Masses are in electron masses, at the polar phonons' energy from each band edge, and α is the Fröhlich coupling. The model leaves out short-range forces, which can trap a carrier whatever its α.", "Here k is in the reciprocal vectors of the cell that is given.", "The remaining notes are on the crystal's structure and ground state.", "The gap in r²SCAN is typically 20 to 30% too narrow, by our tests.", "With spin–orbit coupling a gap in r²SCAN is usually too narrow, so it needn't be nearer the real one than the gap without."], "structure": {"cell": {"a": 9.122, "b": 5.386, "c": 10.078}, "sites": [["K", "4c", 0.0313, 0.25, 0.1734], ["Na", "4c", 0.1337, 0.25, 0.5748], ["Re", "4c", 0.2698, 0.25, 0.8826], ["H", "4c", 0.088, 0.25, 0.8667], ["H", "4c", 0.3383, 0.25, 0.0372], ["H", "4c", 0.3752, 0.25, 0.7484], ["H", "8d", 0.0973, 0.5299, 0.394], ["H", "8d", 0.1909, 0.0212, 0.9737], ["H", "8d", 0.2172, 0.0283, 0.7732]], "relaxed_in": "r²SCAN", "starting_structure": "a calculated one from the Materials Project"}, "values": {"electron_frohlich_coupling": null, "electron_polaron_binding_meV": null, "electron_polaron_mass_m_e": null, "hole_frohlich_coupling": null, "hole_polaron_binding_meV": null, "hole_polaron_mass_m_e": null, "mean_longitudinal_polar_phonon_meV": 31}, "ground_state": {"method": "r²SCAN", "program": "dft", "energy_above_hull_meV_per_atom": 0, "magnetic_order": "none"}, "notes_on_the_results": {"notes": ["ε∞ is 2.87 and ε₀ is 6.89, and 1/ε∞ − 1/ε₀, as a mean over directions, is 0.203. The longitudinal polar modes that screen most lie between 19 and 100 meV. One mean stands for them only roughly.", "Electrons, at a point near k = (0, 0, 0.43): the conductivity mass is 2.5, and α uses ⟨√m⟩² = 3.0, over 2 bands. Summed over the polar modes, α is 7.88, and with a mean phonon of 31 meV the length √(ħ/2mω) is 6.4 Å. The polaron is bound by 293 meV, and its mass is 270. With the band's anisotropy, the coupling is taken to add to the polaron's mass as α = 9.98 would in a round band. The bands' mixing, which is left out, would make the polaron heavier. By direction and band, the masses run from about 1.1 to 11 or more, so one mass stands for them only roughly. The polaron's binding and mass are unsure, since so strongly coupled a carrier may well trap itself and hop, which a large polaron's model doesn't describe. None of these numbers for the electrons counts as a value, since in r²SCAN another valley at a point near k = (0.43, 0, 0), or a flat stretch of the band, lies within 0.05 eV of their edge, and the model leaves that out.", "Holes, at the zone-boundary point k = (0, 0.5, 0): the conductivity mass is 11, and α uses ⟨√m⟩² = 31, over 2 bands. Summed over the polar modes, α is 25.29, and with a mean phonon of 31 meV the length √(ħ/2mω) is 2.0 Å. The polaron is bound by 2190 meV, and its mass is 200000. With the band's anisotropy, the coupling is taken to add to the polaron's mass as α = 31.54 would in a round band. The bands' mixing, which is left out, would make the polaron heavier. By direction and band, the masses run from about 7.5 to 380 or more, so one mass stands for them only roughly. The polaron's binding and mass are unsure, since so strongly coupled a carrier may well trap itself and hop, which a large polaron's model doesn't describe. None of these numbers for the holes counts as a value, since in some directions their band turns back short of the energy at which its mass is fitted, which can make the conductivity mass several times too light, and since in r²SCAN another valley at a point near k = (0, 0.18, 0), or a flat stretch of the band, lies within 0.05 eV of their edge, and the model leaves that out."]}, "run_times": {"this_property": ["r²SCAN DFPT Γ-point phonons, permittivity and Born charges with their ground state (48 atoms, 24 k-points, further k-points of its own for the field's response): 81 s on 16 vCPUs (AMD EPYC).", "r²SCAN single point with band energies, 7 runs (48 atoms, 24 k-points): from 5 s (bands at 7 k-points) to 10 s (bands at 106 k-points) on 16 vCPUs (AMD EPYC), summing to 51 s.", "r²SCAN single point with band energies (48 atoms, 24 k-points, bands at 1 k-point): 20 s on 4 vCPUs (Intel Xeon).", "Together these used 37 vCPU-minutes."]}}